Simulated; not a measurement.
{"formula": "RbC8", "space_group": "Fddd", "property": "the elastic constants, and the bulk, shear and Young's moduli, in a hybrid", "method": {"name": "small strains in a hybrid, starting from the crystal as relaxed in HSEsol", "program": "dft", "run_in": "HSEsol", "as_run": ["The DFT code strained the relaxed crystal in HSEsol. Its stresses are corrected for a coarse k-mesh by runs of r²SCAN. r²SCAN has next to no gap there, so a second coarse mesh checks that correction."], "by_quantity": ["bulk modulus: HSEsol, Hill's mean"], "in_general": "The crystal is strained slightly along each independent direction, in the hybrid that relaxed it and its own magnetic order. Each cell's atoms are relaxed on a coarse k-mesh, and r²SCAN's change of stress on a fine one corrects for that, except in a magnetic or correlated insulator, or where a strain nearly closes r²SCAN's gap. The moduli are Hill's means at 0 K. The DFT code relaxes the crystal and each strained cell's atoms, and gives the stresses. Our own scripts combine them and fit the constants.", "caveats": ["Those differ slightly, which adds to the error of any difference between the runs, and can by itself fail a check."]}, "caution": "Some of these results are doubtful; see the notes after them.", "structure": {"origin_choice": 2, "cell": {"a": 4.933, "b": 8.544, "c": 22.103}, "sites": [["Rb", "8a", 0.125, 0.125, 0.125], ["C", "32h", 0.1249, 0.2917, 0], ["C", "32h", 0.125, 0.2916, 0.5007]], "relaxed_in": "HSEsol", "starting_structure": "a calculated one from the Alexandria database"}, "values": {"bulk_modulus_in_GPa": 112, "shear_modulus_in_GPa": 78, "Young's_modulus_in_GPa": 190}, "notes_on_the_results": {"notes": ["The DFT code strained the relaxed crystal in HSEsol. Its stresses are corrected for a coarse k-mesh by runs of r²SCAN. r²SCAN has next to no gap there, so a second coarse mesh checks that correction.", "Elastic constants in GPa (atoms relaxed under strains of about 2%, x along a and y in the plane of a and b): C₁₁ = 652, C₁₂ = 93.8, C₁₃ = 5.6, C₂₂ = 653, C₂₃ = 6.2, C₃₃ = 56.3, C₄₄ = 6.6, C₅₅ = 5.7, C₆₆ = 279.", "A polycrystal, by Hill's mean: bulk modulus 112 GPa, shear modulus 78.0 GPa, Young's modulus 190 GPa, Poisson's ratio 0.22. The crystal is so anisotropic that the mean is only a rough guide, since Reuss's and Voigt's bounds put the bulk modulus between 50.2 and 175 GPa and the shear modulus between 13.9 and 142 GPa.", "With 96 k-points on the coarse mesh in place of 75, the bulk and shear moduli are 112 and 77.9 GPa, and single strains' stiffnesses move by up to 3%.", "Held at HSEsol's lattice and not its own, and with its atoms relaxed, r²SCAN gives a bulk modulus of 116 GPa and a shear modulus of 76.7 GPa."], "on_the_method": {"caveats": ["With 96 k-points on the coarse mesh in place of 75, the bulk and shear moduli are 112 and 77.9 GPa, and single strains' stiffnesses move by up to 3%."]}}, "run_times": {"this_calculation": ["r²SCAN relaxation in a fixed cell for the elastic constants, 7 runs (18 atoms, 12×12×12 k-mesh): from 83 s (5 steps) to 3.0 min (6 steps) on 16 vCPUs, summing to 16 min.", "HSEsol relaxation in a fixed cell for the elastic constants, 6 runs (18 atoms, 75 k-points): from 2.6 min (4 steps) to 8.1 min (5 steps) on 16 vCPUs, summing to 26 min.", "r²SCAN single point for the elastic constants, 12 runs (18 atoms): from 8 s (75 k-points) to 12 s (96 k-points) on 4 vCPUs (Intel Xeon), summing to 2.0 min.", "r²SCAN single point for the elastic constants, 6 runs (18 atoms, 12×12×12 k-mesh): 19 to 51 s each on 16 vCPUs, summing to 3.1 min.", "HSEsol single point for the elastic constants, 6 runs (18 atoms, 96 k-points): 99 s to 3.5 min each on 16 vCPUs, summing to 14 min.", "Together these used 16 vCPU-hours."]}}